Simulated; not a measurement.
{"title": "HF turning NH₂ into NH₃, on bare cubic TaN(100), distorted (after 2 HF)", "sort": "an anion's removal by an acid", "process": "chemical etching, by neutral molecules or atoms in a vacuum, with no ions, light or solvent", "equation": "*Ta + *NH₂ + HF(g) → *Ta–F + NH₃(g)", "notation": "A star marks an atom that is bound to the rest of the solid, a dot a dangling bond, and (g) one molecule or atom in the gas. A cation is written with every halogen that touches it, shared ones included, and without its other anions, so that isn't its valence.", "surface": "bare cubic TaN(100), distorted. The surface had already been through *Ta + *N + HF(g) → *Ta–F + *N–H. Then came *Ta + *NH + HF(g) → *Ta–F + *NH–H. Each earlier step gave the lowest such product that a search found, whatever its barrier.", "molecules": ["HF, hydrogen fluoride"], "series": [{"series": "A molecule parts over two of the surface's atoms (the etchant: HF; the proton's relay: none; the earlier steps: 2 × HF on one anion; the atoms to which its halves are drawn: a cation and NH₂)", "what_changes": "the surface and its site", "here": "bare cubic TaN(100), distorted; Ta and NH₂"}, {"series": "A molecule parts over two of the surface's atoms (the etchant: HX; the proton's relay: none; the surface: bare cubic TaN(100), distorted; the earlier steps: 2 × HX on one N; the atoms to which its halves are drawn: Ta and NH₂)", "what_changes": "the halogen X", "here": "F"}], "method": {"slab": "The slab was cut from the bulk crystal, with 3 atomic layers. The lowest is held at the bulk's places. The best arrangements from annealing with the learned potential PET-MAD-S were at most 0.01 eV lower in DFT. For this record DFT relaxed all but the 32 held atoms of the slab's 100 (Ta₄₈N₄₈H₂F₂), in a periodic cell of 12.41 by 12.41 Å at 90° (1.54 nm²) that is 22.5 Å high.", "dft": "Plane-wave PAW DFT, with a cutoff of 570 eV (around which the plane waves fade out), a 3×3 mesh of k-points centred on Γ, Gaussian smearing of 0.2 eV and a dipole correction. Each gas is one molecule in a box, at the same cutoff. Structures were converged on r²SCAN+rVV10's own forces, to 0.03 eV/Å unless a doubt says otherwise, by our optimiser, in which a learned potential only chooses the next point. Each energy is then a single point with a search for lower electronic states, magnetic ones included. The values in rev-vdW-DF2 and RPBE are such single points on r²SCAN+rVV10's structures, and not those methods' own minima or saddles. RPBE has no dispersion term, so can put a state that dispersion binds, as it does a large adsorbed molecule, far too high.", "search": "Paths were searched with the potential PET-MAD (PET-MAD-S 1.6, learned from r²SCAN without spin), with D3(BJ) added. From 4 choices of reacting atoms it relaxed 288 poses with the bonds half made, tried to climb from 6 of them to saddles, and drove the bonds from 30 other starts, and found 5 paths, repeats included. The choices were of these sorts: over two bonded atoms; over two atoms that aren't bonded. 2 of the lowest paths were then tried in DFT. The record gives one that runs downhill from the gas if there is one, and otherwise the lowest, preferring those without side reactions. Each saddle has a negative curvature in DFT, and was followed down on both sides. A lower path, or another reaction altogether, may exist. Any barrier between the gas and the path's start wasn't searched for in DFT. Beside those counts, a second search from 24 new starts, with another learned potential, offered DFT two further paths. The path that is given came from it. DFT also relaxed another form of the surface before the step, which another step's search on this surface had reached.", "zero_point_terms": "They are harmonic, from the vibrations of 14 atoms at and around the reacting bonds, with all the others held.", "warnings": "The optimiser's points go through the program's interface for dynamics, which can warn of a trajectory's energy whenever the search jumps to an unrelated structure. A real change of electronic state at a given structure shows against its single point, and is then listed as a doubt."}, "known_errors": ["This sort of step hasn't been checked against measurements. Where 17 saddles from the same search were set against experiments, mostly for small molecules on silicon and metals, r²SCAN+rVV10's energy from the gas was off by 0.38 eV on average (70% of their mean size), and too low in 16. In a related check of 14 measured bonds of H, O, Cl and I atoms to metals, r²SCAN+rVV10 overbound by a mean 12% (28% in the four with a halogen), where RPBE erred by 5%.", "In a random 44 steps with a whole barrier, a harder search from another seed moved that by a mean 0.04 eV (3%), and lowered no highest saddle by over 0.05 eV, but in two it found only a barrier 0.3 or 0.5 eV (5 or 48%) higher. Of eight with a partial or stray path, it lowered one by 1.05 eV (75% of those barriers' mean). Of 11 with no barrier, it gave a saddle in one. ", "Energies are electronic ones, extrapolated to no smearing, with no zero-point, thermal or entropy terms and no spin–orbit coupling. They hold for this slab and coverage, and the slab's size wasn't varied for this case.", "A surface that earlier steps prepared may not be in its lowest form. "], "doubts": ["Real cubic TaN has vacancies. This perfect, thin slab distorts, which lifts one top N in four and lowers the energy by about 0.17 eV for each top Ta. That pattern is this cell's, not a measured one, and an adsorbate can change it.", "Some of these results are doubtful; see the notes after them."], "reacting_bonds": {"mechanism_searched": "The molecule's F goes to Ta. Its H goes to NH₂, which leaves as NH₃.", "site_and_mechanism": "over two bonded atoms", "bonds_to_form": ["Ta69–F101", "N81–H102"], "bonds_to_break": ["F101–H102"], "bonds_free_to_break_or_stay": ["N81–Ta65", "N81–Ta69"]}, "outcome": "One saddle was found on the path. The step's largest rise is from the path's end to the products apart.", "values": [{"quantity": "barrier"}, {"quantity": "saddle's energy from the gas"}, {"quantity": "reverse barrier"}, {"quantity": "largest rise", "definition": "Each method's own largest rise from one state to a later one, between the reactants and the products, among the states that it calculated. In r²SCAN+rVV10 it's from the path's end to the products apart.", "eV": {"r²SCAN+rVV10": 1.96, "rev-vdW-DF2": 1.85, "RPBE": 1.22}, "agreement": "The slab's 2 methods with dispersion span 0.11 eV, or 6% of r²SCAN+rVV10's value.", "zero_point_term_to_add_eV": {"r²SCAN+rVV10": -0.15}}, {"quantity": "adsorption energy", "definition": "The energy of the path's start less that of the reactants apart. It's negative where the gas binds, before it reacts. Only places near the reacting sites were searched.", "eV": {"rev-vdW-DF2": -0.83, "RPBE": -0.73}, "zero_point_term_to_add_eV": {"r²SCAN+rVV10": 0.08}}, {"quantity": "reaction energy"}, {"quantity": "reaction energy to the lowest product found"}, {"quantity": "reaction energy before anything leaves"}, {"quantity": "desorption energy of what leaves", "definition": "The energy of the products apart less that of the path's end. It includes the surface's relaxation afterwards, and no barrier to it was searched for.", "eV": {"r²SCAN+rVV10": 1.96, "rev-vdW-DF2": 1.85, "RPBE": 1.22}, "agreement": "The slab's 2 methods with dispersion agree on the sign, and span 0.11 eV, or 6% of r²SCAN+rVV10's value. RPBE, without dispersion, has the same sign as r²SCAN+rVV10.", "zero_point_term_to_add_eV": {"r²SCAN+rVV10": -0.15}}, {"quantity": "reaction energy, from a lower form of the surface"}], "notes": ["In rev-vdW-DF2 the atoms' moments differ much from r²SCAN+rVV10's in the surface before the step, the path's start, the saddle, the path's end and the surface after the step.", "In RPBE the atoms' moments differ much from r²SCAN+rVV10's in the path's start, the saddle, the path's end and the surface after the step."], "states": {"about": "All of these are r²SCAN+rVV10's, unless a key names another method. An atom's number is its place in the cell, and a bonded neighbour is any atom within about 1.3 times the sum of the covalent radii, which at a saddle can be a mere contact. Energies count from the surface before the step, with any arriving gas far away. An imaginary wavenumber is from DFT's curvature along a direction that the optimiser's model gave, so its size is a lower limit. Stiff vibrations are the harmonic ones above 1300 cm⁻¹, of the atoms around the reacting bonds alone. Atoms' moments are Hirshfeld's. Where a molecule has no bound empty level, its LUMO is a state of its box. A d band's centre is taken from 10 eV below the Fermi level to 5 eV above. The dipole is the whole cell's, and is positive where its positive end is on top.", "in_order": [{"state": "the surface before the step", "is": "a minimum", "lengths_Å": {"N81–Ta65": 2.2, "N81–Ta69": 2.19}, "stiff_vibrations_per_cm": [1556, 3410, 3500], "bonded_neighbours_Å": {"Ta65": "N49 2.16, N93 2.20, N81 2.20, N84 2.24, N96 2.25", "Ta69": "N53 2.15, N81 2.19, N85 2.20, N88 2.22, N84 2.29", "N81": "H100 1.02, H98 1.02, Ta69 2.19, Ta65 2.20"}, "bader_charges_e": {"Ta65": 1.8, "Ta69": 1.86, "N81": -1.35}, "moments_muB": {"cell": -0.9, "Ta65": -0.01, "Ta69": -0.04, "N81": 0.0}, "work_function_eV": 3.57, "d_band_centres_from_the_fermi_level_eV": {"Ta65": -0.0, "Ta69": -0.02}, "cell's_moment_by_method_muB": {"r²SCAN+rVV10": 0.9, "rev-vdW-DF2": 0.0, "RPBE": 0.5}, "dipole_e_Å": 0.22}, {"state": "the arriving gas", "is": "a molecule of HF", "lengths_Å": {"F101–H102": 0.92}, "stiff_vibrations_per_cm": [4095], "bonded_neighbours_Å": {"F101": "H102 0.92", "H102": "F101 0.92"}, "bader_charges_e": {"F101": -0.72, "H102": 0.72}, "homo_lumo_gap_eV": {"r²SCAN+rVV10": 9.73}}, {"state": "the path's start", "is": "a minimum", "lengths_Å": {"Ta69–F101": 3.29, "N81–H102": 2.81, "F101–H102": 0.95, "N81–Ta65": 2.17, "N81–Ta69": 2.21}, "stiff_vibrations_per_cm": [1558, 3412, 3433, 3502], "bonded_neighbours_Å": {"Ta65": "N81 2.17, N93 2.20, N49 2.20, N84 2.22, N96 2.23", "Ta69": "N85 2.16, N53 2.17, N81 2.21, N84 2.24, N88 2.25", "N81": "H100 1.02, H98 1.02, Ta65 2.17, Ta69 2.21", "F101": "H102 0.95", "H102": "F101 0.95"}, "bader_charges_e": {"Ta65": 1.84, "Ta69": 1.89, "N81": -1.34, "F101": -0.79, "sum over the atoms from the gas": -0.04}, "moments_muB": {"cell": -1.12, "Ta65": -0.01, "Ta69": -0.05, "N81": 0.0, "F101": 0.0, "H102": 0.0}, "work_function_eV": 3.84, "dipole_e_Å": -0.04}, {"state": "the saddle", "is": "a saddle", "energy_eV": -0.4, "lengths_Å": {"Ta69–F101": 2.39, "N81–H102": 1.69, "F101–H102": 0.97, "N81–Ta65": 2.2, "N81–Ta69": 2.35}, "angles_deg": {"H102–F101–Ta69": 77, "N81–Ta69–F101": 65, "F101–H102–N81": 143, "Ta65–N81–H102": 148, "Ta69–N81–H102": 70}, "imaginary_wavenumber_per_cm": 132, "stiff_vibrations_per_cm": [1543, 3045, 3351, 3449], "bonded_neighbours_Å": {"Ta65": "N49 2.19, N81 2.20, N93 2.20, N96 2.21, N84 2.22", "Ta69": "N84 2.19, N85 2.21, N53 2.21, N88 2.22, N81 2.35, F101 2.39", "N81": "H100 1.02, H98 1.02, Ta65 2.20, Ta69 2.35", "F101": "H102 0.97, Ta69 2.39", "H102": "F101 0.97"}, "bader_charges_e": {"Ta65": 1.81, "Ta69": 1.9, "N81": -1.36, "F101": -0.77, "H102": 0.7}, "moments_muB": {"cell": -0.91, "Ta65": -0.01, "Ta69": -0.02, "N81": 0.0, "F101": 0.0, "H102": 0.0}, "work_function_eV": 3.6, "dipole_e_Å": 0.14}, {"state": "the path's end", "is": "a minimum", "energy_eV": -2.42, "lengths_Å": {"Ta69–F101": 1.92, "N81–H102": 1.02, "F101–H102": 1.95, "N81–Ta65": 2.25, "N81–Ta69": 3.66}, "stiff_vibrations_per_cm": [1623, 1662, 3356, 3439, 3530], "bonded_neighbours_Å": {"Ta65": "N84 2.19, N93 2.22, N49 2.24, N96 2.25, N81 2.25", "Ta69": "F101 1.92, N85 2.16, N88 2.18, N84 2.25, N53 2.30", "N81": "H98 1.02, H102 1.02, H100 1.02, Ta65 2.25", "F101": "Ta69 1.92", "H102": "N81 1.02"}, "bader_charges_e": {"Ta65": 1.68, "Ta69": 2.0, "N81": -1.2, "F101": -0.71, "H102": 0.46}, "moments_muB": {"cell": -0.16, "Ta65": 0.0, "Ta69": 0.0, "N81": 0.0, "F101": 0.0, "H102": 0.0}, "work_function_eV": 3.6, "dipole_e_Å": 0.1}, {"state": "the surface after the step", "is": "a minimum", "lengths_Å": {"Ta69–F101": 1.88}, "bonded_neighbours_Å": {"Ta65": "N49 2.14, N84 2.17, N93 2.20, N96 2.23", "Ta69": "F101 1.88, N85 2.16, N88 2.18, N84 2.26, N53 2.33", "F101": "Ta69 1.88"}, "bader_charges_e": {"Ta65": 1.52, "Ta69": 2.04, "F101": -0.68}, "moments_muB": {"cell": -0.11, "Ta65": 0.01, "Ta69": 0.0, "F101": 0.0}, "work_function_eV": 4.04, "dipole_e_Å": -0.28}, {"state": "the leaving gas", "is": "a molecule of NH₃", "lengths_Å": {"N81–H102": 1.01}, "stiff_vibrations_per_cm": [1669, 1669, 3475, 3591, 3592], "bonded_neighbours_Å": {"N81": "H98 1.01, H100 1.01, H102 1.01", "H102": "N81 1.01"}, "bader_charges_e": {"N81": -1.05}, "homo_lumo_gap_eV": {"r²SCAN+rVV10": 6.23}}]}, "structures": {"about": "Positions in Å of the reacting groups and the atoms that hold them, with the vacuum along +z. The minima and saddles are r²SCAN+rVV10's. The slab is periodic in its plane, so two bonded atoms may be printed a cell apart.", "the path's start": "N49 4.48 4.71 8.12; N53 7.88 4.65 8.18; Ta65 4.71 4.60 10.31; Ta69 7.72 4.67 10.34; N81 6.16 5.09 11.84; N84 6.23 2.99 10.37; N85 9.31 6.11 10.55; N88 9.31 3.08 10.35; N93 3.13 6.10 10.60; N96 3.10 3.07 10.37; H98 6.23 4.37 12.56; H100 6.11 5.99 12.32; F101 8.65 5.57 13.37; H102 8.35 6.40 13.01", "the saddle": "N49 4.49 4.71 8.10; N53 7.89 4.67 8.17; Ta65 4.70 4.59 10.28; Ta69 7.72 4.59 10.37; N81 6.05 5.13 11.93; N84 6.23 2.99 10.45; N85 9.31 6.11 10.55; N88 9.33 3.07 10.30; N93 3.13 6.10 10.58; N96 3.10 3.07 10.35; H98 5.80 4.40 12.61; H100 5.86 6.04 12.35; F101 8.36 4.38 12.66; H102 7.53 4.89 12.72", "the path's end": "N49 4.54 4.79 8.04; N53 7.83 4.64 8.12; Ta65 4.65 4.54 10.26; Ta69 7.81 4.61 10.41; N81 4.81 4.71 12.51; N84 6.22 3.01 10.44; N85 9.33 6.13 10.55; N88 9.34 3.05 10.31; N93 3.10 6.11 10.53; N96 3.00 3.02 10.44; H98 4.13 4.17 13.03; H100 4.68 5.70 12.74; F101 7.63 4.64 12.32; H102 5.75 4.46 12.81"}, "notes_on_the_results": {"doubts": ["One of the potential's lowest adsorbed complexes reacted as DFT relaxed it, by this step or another, so there may be a way with no barrier."]}, "run_times": ["search for the lowest product with the learned potential PET-MAD and D3(BJ), 3 runs (98 to 102 atoms): 190 to 322 s each on 16 vCPUs (AMD EPYC, Intel Xeon).", "r²SCAN+rVV10 relaxation, with the learned potential PET-MAD choosing the steps (96 atoms): 344 s on 16 vCPUs (AMD EPYC).", "r²SCAN+rVV10 single point, with a search for lower electronic states (96 atoms): 7,739 s on 16 vCPUs (AMD EPYC).", "r²SCAN+rVV10 relaxation of a molecule in the DFT code, with the learned potential PET-MAD choosing the steps, 4 runs (2 to 4 atoms): 11 to 25 s each on 8 vCPUs (AMD EPYC, AMD EPYC 9755).", "r²SCAN+rVV10 single point of a molecule in the DFT code, with a search for lower electronic states, 4 runs (2 to 4 atoms): 17 to 29 s each on 8 vCPUs (AMD EPYC, AMD EPYC 9755).", "r²SCAN+rVV10 relaxation, with the learned potential PET-MAD choosing the steps, 18 runs (98 to 102 atoms): 1,491 to 10,596 s each on 32 vCPUs (AMD EPYC, AMD EPYC 9755, Intel Xeon, Intel Xeon 6975P-C, Intel Xeon Platinum 8488C).", "r²SCAN+rVV10 single point, with a search for lower electronic states, 21 runs (98 to 102 atoms): 1,562 to 7,806 s each on 32 vCPUs (AMD EPYC, AMD EPYC 9755, Intel Xeon, Intel Xeon 6975P-C).", "relaxations with the learned potential PET-MAD and D3(BJ) (100 atoms): 127 s on 8 vCPUs (Intel Xeon).", "search for the step's paths with the learned potential PET-MAD and D3(BJ), 2 runs (102 atoms): 2,310 to 3,648 s each on 16 vCPUs (AMD EPYC, Intel Xeon).", "starts for a second search with the learned potential PET-MAD and D3(BJ), 2 runs (102 atoms): 157 to 165 s each on 8 vCPUs (Intel Xeon).", "searches for saddles and their ends with a learned potential, and not DFT, 2 runs (102 atoms): 59 to 108 s each on one shared H100.", "r²SCAN+rVV10 search for saddles and their ends in the DFT code, with the learned potential PET-MAD choosing the steps, 2 runs (102 atoms): 8,274 to 25,480 s each on 32 vCPUs (Intel Xeon, Intel Xeon 6975P-C).", "rev-vdW-DF2 single point, with a search for lower electronic states, 5 runs (98 to 102 atoms): 578 to 1,694 s each on 32 vCPUs (AMD EPYC, AMD EPYC 9755, Intel Xeon).", "RPBE single point, with a search for lower electronic states, 5 runs (98 to 102 atoms): 853 to 2,450 s each on 32 vCPUs (AMD EPYC, AMD EPYC 9755).", "rev-vdW-DF2 single point of a molecule in the DFT code, with a search for lower electronic states, 2 runs (2 to 4 atoms): 9 to 10 s each on 8 vCPUs (AMD EPYC).", "RPBE single point of a molecule in the DFT code, with a search for lower electronic states, 2 runs (2 to 4 atoms): 6 to 7 s each on 8 vCPUs (AMD EPYC).", "r²SCAN+rVV10 force constants by finite differences in the DFT code, 7 runs (98 to 102 atoms): 5,853 to 14,690 s each on 32 vCPUs (AMD EPYC, AMD EPYC 9755, Intel Xeon 6975P-C).", "r²SCAN+rVV10 force constants by finite differences in the DFT code, 2 runs (2 to 4 atoms): 25 to 42 s each on 8 vCPUs (AMD EPYC).", "single points on a second search's paths with the learned potential PET-MAD and D3(BJ) (102 atoms): 137 s on 4 vCPUs (Intel Xeon).", "rev-vdW-DF2 single points on 4 structures in the DFT code, with a search for lower electronic states (102 atoms): 3,260 s on 32 vCPUs (AMD EPYC 9755).", "RPBE single points on 4 structures in the DFT code, with a search for lower electronic states (102 atoms): 7,496 s on 32 vCPUs (AMD EPYC 9755)."]}